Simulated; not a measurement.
{"formula": "KDyS2", "space_group": "R-3m", "property": "dielectric response", "method": {"name": "r²SCAN perturbation theory for the field, and r²SCAN+rVV10 finite displacements for the vibrations, at 0 K", "program": "our DFT code", "known_error": "In our tests against measurements, in r²SCAN, electronic permittivities of main-group and closed-shell compounds were typically 4% too high (65 crystals), and static ones under 20 were 4% off (85, mostly measured at room temperature), but no tested crystal had 4f in the core without being an oxide."}, "notes": ["The indices and the reflectance, at normal incidence, hold well below the gap and above the vibrations, and the polarisability is by Clausius and Mossotti's relation. A single permittivity is a mean over directions, and the single index and the reflectance follow from the mean electronic permittivity. The principal indices are listed lowest first, and the birefringence is their spread.", "Tensors have x along a and y in the plane of a and b, and a Born tensor is that of the atom at its site's listed position, with a row for each direction of the field.", "The listed frequencies are harmonic, at Γ and transverse, with each degenerate set given once. Stability away from Γ wasn't calculated.", "The remaining notes are on the crystal's structure and ground state.", "Dy is calculated as trivalent, with its 4f electrons held in the core, so their moment and levels are left out. Its PAW file is pslibrary's, regenerated with an added f projector that was set by agreement with VASP.", "The gap in r²SCAN+rVV10 is usually too narrow, but the 4f levels that are left out, above all Pr's and Tb's, can really lie inside a wide gap, and make the real one narrower still."], "caution": "The crystal's structure or ground state is in some doubt; see the notes after the results.", "values": {"static_permittivity": 11.0, "electronic_permittivity": 4.52, "ionic_permittivity": 6.52, "refractive_index": 2.13, "principal_refractive_indices": [1.951, 2.209, 2.209], "birefringence": 0.258, "reflectance_below_the_gap": 0.13, "electronic_polarisability_Å3_per_formula_unit": 13.1, "static_permittivity_tensor": [[13.1, 0, 0], [0, 13.1, 0], [0, 0, 6.93]], "electronic_permittivity_tensor": [[4.88, 0, 0], [0, 4.88, 0], [0, 0, 3.81]], "born_charges_e": [{"site": "K", "mean": 1.23, "tensor": [[1.0, 0, 0], [0, 1.0, 0], [0, 0, 1.67]]}, {"site": "Dy", "mean": 3.48, "tensor": [[4.26, 0, 0], [0, 4.26, 0], [0, 0, 1.92]]}, {"site": "S", "mean": -2.35, "tensor": [[-2.63, 0, 0], [0, -2.63, 0], [0, 0, -1.8]]}], "infrared_active_frequencies_cm-1": [104, 171, 185, 244], "permittivity_that_each_adds": [0.19, 0.47, 5.29, 0.57], "other_optical_frequencies_cm-1": [220, 280], "highest_polar_longitudinal_frequency_cm-1": 304}, "structure": {"cell": {"a": 4.016, "c": 21.791}, "sites": [["K", "3a", 0, 0, 0], ["Dy", "3b", 0, 0, 0.5], ["S", "6c", 0, 0, 0.2347]], "relaxed_in": "r²SCAN+rVV10", "starting_structure": "a measured one from the Crystallography Open Database"}, "ground_state": {"method": "r²SCAN+rVV10", "program": "our DFT code", "energy_above_hull_meV_per_atom": 0, "magnetic_order_without_4f_moments": "none"}, "notes_on_the_results": {"notes": ["Of the 6.52 that the ions add to the mean permittivity, 5.29 comes from the vibration at 185 cm⁻¹ (kinetic energy 75% S and 16% Dy) and 0.57 from that at 244 cm⁻¹ (72% S and 28% Dy). The lowest vibration that adds 0.1 or more is at 105 cm⁻¹ (76% K and 23% Dy), and adds 0.19. The polar vibrations' mean frequency, weighted by what each adds and taken over inverse squares, is 182 cm⁻¹.", "The lowest optical vibration's kinetic energy is 76% K and 23% Dy, and the highest one's 100% S.", "The structure's symmetry forbids piezoelectricity.", "The remaining notes are on the crystal's structure and ground state.", "Learned potentials relaxed some other structures of this formula and put them higher, and DFT didn't calculate them, so one may still be lower."]}, "run_times": {"this_property": ["Our DFT code, r²SCAN+rVV10 finite-difference Γ-point phonons with their ground state (4 atoms, 108 k-points): 3.5 min on 4 vCPUs (AMD EPYC).", "Our DFT code, r²SCAN DFPT permittivity and Born charges with their ground state (4 atoms, 108 k-points, 256-point k-mesh for the field's response in a reduced basis, 400-point k-mesh for the sum of the electric susceptibility): 89 s on 4 vCPUs (AMD EPYC).", "Together these used 20 vCPU-minutes."]}}